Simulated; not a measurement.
{"formula": "YbCmSe3", "space_group": "Cmcm", "property": "electric field gradients and quadrupole couplings", "method": {"name": "r²SCAN+rVV10", "program": "dft", "known_error": "In our tests on 74 crystals, none a known magnet or with a U, 83 quadrupole couplings lay typically 10% from the measured ones, but small ones can be far off, and in four salts with nearly degenerate d orbitals Fe's Mössbauer splittings were mostly 1.6 to 3 times too large."}, "notes": ["The gradients are for atoms at rest. Vzz is the tensor's principal value of largest size. A site's number counts its element's sites in the structure's order.", "Spin–orbit coupling is left out, which can move the gradients at and beside Yb and Cm. In our tests it moved some heavy elements' by next to nothing, and Bi's in Bi₂Se₃ by over half.", "The gradients are those of the magnetic state, whose order, uneven filling of the orbitals or slight distortion can give a site a gradient or an asymmetry that the structure's symmetry forbids. Where it makes a site's atoms differ, the largest is given.", "The remaining notes are on the crystal's structure and ground state.", "Nearly all the compounds of Cm from which the hull is built are copies of like elements' compounds, so a missing competing phase is likelier than usual.", "r²SCAN binds trivalent Yb too weakly, by about 0.6 eV for each Yb atom beyond its usual error, and divalent YbCl₂ by 0.4, in our tests against measurement. It also puts Yb's filled 4f levels too high, which narrows the gap of a compound of divalent Yb or closes it.", "r²SCAN+rVV10 can give a metal moments that are too large, or that the real one lacks, and can choose the wrong order."], "caution": "Some of these results are doubtful; see the notes after them.", "values": {"sites": {"Yb": {"Vzz_1e21_V_per_m2": null}, "Cm": {"Vzz_1e21_V_per_m2": null}, "Se1": {"Vzz_1e21_V_per_m2": 2.69, "asymmetry": 0.99}, "Se2": {"Vzz_1e21_V_per_m2": 3.01, "asymmetry": 0.12, "Vzz_axis": "at 88° to its shortest bond (to Yb)"}}}, "structure": {"cell": {"a": 3.986, "b": 13.034, "c": 9.872}, "sites": [["Yb", "4a", 0, 0, 0], ["Cm", "4c", 0, 0.2507, 0.25], ["Se", "4c", 0, 0.9099, 0.25], ["Se", "8f", 0, 0.3538, 0.567]], "relaxed_in": "r²SCAN+rVV10", "starting_structure": "a guess, made by putting other elements into another crystal's structure, with its cell estimated from like compounds, by learned potentials and a fit to DFT's volumes"}, "ground_state": {"method": "r²SCAN+rVV10", "program": "dft", "energy_above_hull_meV_per_atom": 43, "magnetic_order": "ferrimagnetic", "kind_of_order_is_decided_in_this_method": false}, "notes_on_the_results": {"notes": ["In 10²¹ V/m², Vzz comes out as +4.46 (asymmetry 0.19) at Yb and −22.3 (asymmetry 0.73) at Cm. That isn't given as a value, since the f shell may be partly filled, and this calculation can't be relied on for which of its orbitals are filled.", "By Löwdin's projections, Se1's p orbital along the axis of Vzz holds 1.50 electrons, and the two across it 1.54 each on average; Se2's p orbital along the axis of Vzz holds 1.51 electrons, and the two across it 1.54 each on average. These counts move charge from anions to cations, so they compare only between sites with like neighbours, and to about 0.03 electron. In our tests an imbalance of under 0.2 electron followed the gradient poorly.", "Where the asymmetry is near 1, Vzz's sign and axis say little.", "The remaining notes are on the crystal's structure and ground state.", "Two compounds that might be among its lowest competing phases, Yb₁₁Cm₄Se₂₂ (structure by analogy, space group C2/m, with 37 atoms in its primitive cell) and Yb₃CmSe₆ (structure by analogy, space group P2_1/m, with 20 atoms in its primitive cell), went uncalculated, so the energy above the hull may be too low.", "One structure of this formula that might lie lower, YbCmSe₃ (structure by analogy, space group P2_1/m, with 20 atoms in its primitive cell), went uncalculated, so the energy above the hull may be too low.", "The magnetic order is undecided, since the lowest states are too close to rank with confidence.", "With an open 4f shell on Yb, the crystal may really have a gap: in our tests r²SCAN left none in NaYbS₂, to which HSE06 gave 2.2 eV."]}, "run_times": {"this_property": ["r²SCAN+rVV10 single point with electric field gradients, 2 runs (10 atoms, spin-polarised): 6.9 min (800 k-points) and 12 min (1,800 k-points) on 16 vCPUs (Intel Xeon).", "r²SCAN+rVV10 single point (10 atoms, 480 k-points, spin-polarised): 4.0 min on 16 vCPUs (Intel Xeon).", "Together these used 6.1 vCPU-hours."]}}